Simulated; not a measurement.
{"formula": "LuNi2O4", "space_group": "Fd-3m", "property": "Bader charges", "method": {"name": "r²SCAN+U (U = 2.4 eV on Ni), with Bader's analysis of the density", "program": "our DFT code", "known_error": "In our tests on over 100 crystals, our DFT code's and VASP's mean charges of an element differed by 0.01 e in the median, and by about 0.3 e at most, in perchlorates, where our DFT code's match a calculation with all the electrons."}, "notes": ["A Bader charge is not an oxidation state: in a salt it's usually smaller, and in an alloy it also counts how the atoms share the space.", "Our own script averages the atoms' charges, and gives any maximum of the density on a bond between two like atoms of a non-metal or metalloid to those atoms.", "Electrons between the atoms, as in an electride, count as an atom's unless the density has a maximum there.", "The remaining notes are on the crystal's structure and ground state.", "r²SCAN+U can choose the wrong magnetic order, or give one to a crystal that really has none."], "caution": "The crystal's structure or ground state is in some doubt; see the notes after the results.", "structure": {"origin_choice": 2, "cell": {"a": 8.598}, "sites": [["Lu", "8a", 0.125, 0.125, 0.125], ["Ni", "16d", 0.5, 0.5, 0.5], ["O", "32e", 0.2644, 0.2644, 0.2644]], "relaxed_in": "r²SCAN+U (U = 2.4 eV on Ni)", "starting_structure": "a calculated one from the Open Quantum Materials Database"}, "values": {"mean_charges_e": {"Lu": 2.1, "Ni": 1.39, "O": -1.22}, "mean_basin_volumes_Å3": {"Lu": 13.9, "Ni": 8.3, "O": 12.2}}, "ground_state": {"method": "r²SCAN+U", "program": "our DFT code", "energy_above_hull_meV_per_atom": 154, "magnetic_order": "ferromagnetic"}, "notes_on_the_results": {"notes": ["The remaining notes are on the crystal's structure and ground state.", "The crystal comes out as a metal with its U, which suits insulators: a U favours moments, and an order of charges or orbitals that would open a gap can be missed."]}, "run_times": {"this_property": ["Our DFT code, r²SCAN+U single point with Bader charges (14 atoms, 8×8×8 k-mesh, spin-polarised): 48 s on 4 vCPUs (AMD EPYC)."]}}